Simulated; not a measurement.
{"formula": "Mn8O13F3", "space_group": "Pm", "property": "band gap and magnetic moments under pressure", "method": {"name": "r²SCAN+U (U = 1.7 eV on Mn), from cells of slightly less and more volume with the shape and atoms relaxed, at 0 K", "program": "dft", "known_error": "In our tests of r²SCAN on nine mostly stiff crystals without moments, the gap's dE/d ln V was on average 1.0 eV from the measured one and its dE/dP 7 meV per GPa, though a soft crystal's error per GPa can be many times that, and those tests say nothing of a magnet's slopes."}, "notes": ["The remaining notes are on the crystal's structure and ground state.", "In our tests on oxides, the gap in r²SCAN with a U missed measured ones by 0.5 eV on average, and was about as often too wide as too narrow.", "r²SCAN+U can choose the wrong magnetic order, or give one to a crystal that really has none."], "caution": "Some of these results are doubtful; see the notes after them.", "structure": {"cell": {"a": 4.548, "b": 5.838, "c": 9.088, "beta": 94.36}, "sites": [["Mn", "1a", 0, 0, 0], ["Mn", "1a", 0.0295, 0, 0.4867], ["Mn", "1b", 0.0285, 0.5, 0.9859], ["Mn", "1b", 0.0377, 0.5, 0.4824], ["Mn", "2c", 0.4981, 0.2413, 0.2482], ["Mn", "2c", 0.5665, 0.2512, 0.7209], ["O", "1a", 0.329, 0, 0.3418], ["O", "1a", 0.6787, 0, 0.1548], ["O", "1a", 0.742, 0, 0.631], ["O", "1b", 0.3249, 0.5, 0.3424], ["O", "1b", 0.7415, 0.5, 0.6324], ["O", "2c", 0.2048, 0.2506, 0.0948], ["O", "2c", 0.2291, 0.2512, 0.5843], ["O", "2c", 0.8333, 0.2505, 0.3893], ["O", "2c", 0.8396, 0.2491, 0.8835], ["F", "1a", 0.3685, 0, 0.8198], ["F", "1b", 0.3604, 0.5, 0.8261], ["F", "1b", 0.6824, 0.5, 0.1497]], "relaxed_in": "r²SCAN+U (U = 1.7 eV on Mn)", "starting_structure": "a calculated one from the Materials Project"}, "values": {"gap_slope_with_pressure_meV_per_GPa": -2.8, "gap_slope_with_log_volume_eV": 0.45, "least_direct_gap_slope_with_log_volume_eV": 2.65, "log_moment_slope_with_log_volume": 0.35, "hydrostatic_bulk_modulus_GPa": 160}, "ground_state": {"method": "r²SCAN+U", "program": "dft", "energy_above_hull_meV_per_atom": 32, "band_gap_eV": 0.28, "magnetic_order": "antiferromagnetic"}, "notes_on_the_results": {"notes": ["With 1% less and more volume (steps of 0.01 in ln V), and the shape and atoms relaxed, in the same magnetic order, the pressure changes by +1.65 and −1.54 GPa, which is a bulk modulus of 160 GPa. Each 1% of volume changes a by 0.33%, b by 0.14% and c by 0.55%, and the angles too.", "The r²SCAN+U gap changes by −4 meV when squeezed and by +5 meV when stretched, so dE/d ln V is 0.45 eV and dE/dP is −2.8 meV per GPa.", "The least direct gap changes by −27 meV when squeezed and by +26 meV when stretched, so its dE/d ln V is 2.65 eV and its dE/dP is −16.5 meV per GPa.", "The integral of the spin density's size, which is 1.21 μB per atom, changes by −0.35% when squeezed and by +0.36% when stretched, so d ln m/d ln V is 0.35.", "Its elastic constants didn't settle whether the structure is mechanically stable, and these results are for it with its symmetry kept.", "A slope of under 1 eV in the volume is within the method's error, so even its sign is unsure."]}, "run_times": {"this_property": ["r²SCAN+U relaxation in a fixed cell, 9 runs (48 atoms, 80 k-points, spin-polarised): from 1.9 min (2 steps) to 7.7 min (5 steps) on 16 vCPUs (Intel Xeon), summing to 36 min.", "r²SCAN+U single point with band energies, 3 runs (48 atoms, 80 k-points, spin-polarised): from 3.3 min (bands at 100 k-points) to 5.0 min (bands at 108 k-points) on 16 vCPUs (Intel Xeon), summing to 12 min.", "Together these used 13 vCPU-hours."]}}